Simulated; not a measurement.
{"formula": "YbVO4", "space_group": "I4_1/amd", "property": "formation and cohesive energy", "units": {"formation energy": "eV per atom", "cohesive energy": "eV per atom"}, "notes": ["These energies are for 0 K, without zero-point motion, and without spin–orbit coupling unless their method names it.", "The starting structure is a calculated one from the Materials Project, with 12 atoms in the primitive cell.", "The ground states with a U are in PBE+U (U = 2.4 eV on V).", "Each ground state has the lowest of a few collinear magnetic orders, which needn't be the real crystal's.", "A method without structure_from relaxed the crystal itself. Its time sums all of its runs on this crystal, with any search of magnetic orders. A method with structure_from starts from that ground state, whose runs its time leaves out, and so does one with relaxed_again_from, which then relaxes the crystal by its own method. Runs on elements and free atoms, which many crystals share, are mostly left out too. Machines differ, so like runs' times can differ severalfold. K-points are counted before symmetry."], "notes_on_several_methods": [{"methods": ["LDA", "BLYP", "PBE", "PBEsol", "revPBE", "RPBE", "BEEF-vdW", "optB86b-vdW", "optB88-vdW", "PBE+D3", "rev-vdW-DF2", "revPBE+D3", "rVV10", "vdW-DF-cx", "vdW-DF2", "vdW-DF3-opt2"], "note": "The ground state's runs didn't search the filling of the open d or f shell, so a state of lower energy, perhaps with a gap, may have been missed."}, {"methods": ["r²SCAN", "r²SCAN+D3", "r²SCAN+D4", "r²SCAN, corrected for spin–orbit coupling"], "note": "r²SCAN binds trivalent Yb too weakly, by about 0.6 eV for each Yb atom beyond its usual error, and a compound of divalent Yb too weakly as well, in our tests against measurement. It also puts Yb's filled 4f levels too high, which narrows the gap of a compound of divalent Yb or closes it."}], "calculated": {"the local density approximation": [{"method": "LDA", "program": "our DFT code", "notes": ["Its PAW files were made for PBE, and in tests two programs' LDA formation energies typically differed by 0.01 eV per atom, and by 0.02 in oxides."], "values": {"formation energy": -3.031}, "magnetic_order": "ferromagnetic", "vCPU_hours": 4.8, "longest_run": "Our DFT code, LDA relaxation (48 atoms, 144 k-points, spin-polarised, 5 steps): 5.5 min on 16 vCPUs (AMD EPYC)"}], "GGAs": [{"method": "BLYP", "program": "our DFT code", "values": {"formation energy": -2.866}, "magnetic_order": "ferromagnetic", "vCPU_hours": 4.8, "longest_run": "Our DFT code, BLYP relaxation (24 atoms, 108 k-points, spin-polarised, 6 steps): 4.0 min on 16 vCPUs (AMD EPYC)"}, {"method": "PBE", "program": "our DFT code", "values": {"formation energy": -2.721}, "magnetic_order": "ferromagnetic", "vCPU_hours": 21, "longest_run": "Our DFT code, PBE relaxation (24 atoms, 128 k-points, spin-polarised, 6 steps): 15 min on 16 vCPUs (AMD EPYC)"}, {"method": "PBEsol", "program": "our DFT code", "values": {"formation energy": -2.782}, "magnetic_order": "ferromagnetic", "vCPU_hours": 13, "longest_run": "Our DFT code, PBEsol relaxation (48 atoms, 144 k-points, spin-polarised, 5 steps): 11 min on 16 vCPUs (Intel Xeon)"}, {"method": "revPBE", "program": "our DFT code", "values": {"formation energy": -2.578}, "magnetic_order": "ferromagnetic", "vCPU_hours": 171, "longest_run": "Our DFT code, revPBE relaxation (48 atoms, 128 k-points, spin-polarised, 6 steps): 1.9 h on 32 vCPUs (AMD EPYC)"}, {"method": "RPBE", "program": "our DFT code", "values": {"formation energy": -2.572}, "magnetic_order": "ferromagnetic", "vCPU_hours": 26, "longest_run": "Our DFT code, RPBE relaxation (24 atoms, 108 k-points, spin-polarised, 7 steps): 11 min on 16 vCPUs (AMD EPYC)"}], "GGAs with dispersion forces": [{"method": "BEEF-vdW", "program": "VASP 6.6.1", "values": {"formation energy": -2.715}, "magnetic_order": "ferromagnetic, undecided"}, {"method": "optB86b-vdW", "program": "VASP 6.6.1", "values": {"formation energy": -2.89}, "magnetic_order": "ferromagnetic"}, {"method": "optB88-vdW", "program": "VASP 6.6.1", "values": {"formation energy": -2.977}, "magnetic_order": "ferromagnetic"}, {"method": "PBE+D3", "program": "our DFT code", "values": {"formation energy": -2.742}, "magnetic_order": "ferromagnetic", "vCPU_hours": 47, "longest_run": "Our DFT code, PBE+D3 relaxation (48 atoms, 144 k-points, spin-polarised, 6 steps): 72 min on 32 vCPUs (AMD EPYC)"}, {"method": "rev-vdW-DF2", "program": "VASP 6.6.1", "values": {"formation energy": -2.877}, "magnetic_order": "ferromagnetic"}, {"method": "revPBE+D3", "program": "our DFT code", "values": {"formation energy": -2.622}, "magnetic_order": "ferromagnetic", "vCPU_hours": 10, "longest_run": "Our DFT code, revPBE+D3 single point (24 atoms, 288 k-points, spin-polarised): 6.2 min on 32 vCPUs (AMD EPYC)"}, {"method": "rVV10", "program": "VASP 6.6.1", "values": {"formation energy": -2.934}, "magnetic_order": "ferromagnetic, undecided"}, {"method": "vdW-DF-cx", "program": "VASP 6.6.1", "values": {"formation energy": -2.825}, "magnetic_order": "ferromagnetic"}, {"method": "vdW-DF2", "program": "VASP 6.6.1", "values": {"formation energy": -3.065}, "magnetic_order": "ferromagnetic, undecided"}, {"method": "vdW-DF3-opt2", "program": "VASP 6.6.1", "values": {"formation energy": -2.91}, "magnetic_order": "ferromagnetic"}], "meta-GGAs": [{"method": "LAK", "program": "VASP 6.6.1", "values": {"formation energy": -3.126}, "magnetic_order": "ferromagnetic, undecided", "notes_on_the_results": {"notes": ["Its formation energy is from fcc Yb (space group Fm-3m), bcc V (space group Im-3m, antiferromagnetic in LAK, unlike the real metal) and O₂ molecules."]}}, {"method": "MS2", "program": "VASP 6.6.1", "values": {"formation energy": -2.907}, "magnetic_order": "ferromagnetic, undecided"}, {"method": "r²SCAN", "program": "our DFT code", "values": {"formation energy": -3.075, "cohesive energy": 6.09}, "vCPU_hours": 43, "H100_GPU_hours": 0.3, "longest_run": "Our DFT code, r²SCAN relaxation (48 atoms, 4×4×4 k-mesh, spin-polarised, 6 steps): 24 min on 32 vCPUs (AMD EPYC)"}, {"method": "r²SCAN+D3", "program": "our DFT code", "values": {"formation energy": -3.089}, "magnetic_order": "ferromagnetic, undecided", "vCPU_hours": 63, "longest_run": "Our DFT code, r²SCAN+D3 relaxation (48 atoms, 4×4×4 k-mesh, spin-polarised, 4 steps): 38 min on 32 vCPUs (AMD EPYC)"}, {"method": "r²SCAN+D4", "program": "our DFT code", "values": {"formation energy": -3.121}, "magnetic_order": "ferromagnetic, undecided", "vCPU_hours": 42, "longest_run": "Our DFT code, r²SCAN+D4 relaxation (24 atoms, 63 k-points, spin-polarised, 6 steps): 20 min on 16 vCPUs (Intel Xeon)"}, {"method": "SCAN", "program": "VASP 6.6.1", "values": {"formation energy": -3.085}, "magnetic_order": "ferromagnetic, undecided", "notes_on_the_results": {"notes": ["Its formation energy is from fcc Yb (space group Fm-3m), bcc V (space group Im-3m, ferromagnetic in SCAN, unlike the real metal) and O₂ molecules."]}}, {"method": "r²SCAN, corrected for spin–orbit coupling", "program": "our DFT code", "structure_from": "r²SCAN", "spin_orbit_shift_from": {"formation energy": "r²SCAN+SOC in our DFT code"}, "values": {"formation energy": -3.096}, "H100_GPU_hours": 0.08, "longest_run": "Our DFT code, r²SCAN+SOC single point with band energies (48 atoms, 3×3×3 k-mesh, bands at 20 k-points): 4.8 min on one H100 GPU"}], "functionals with a Hubbard U": [{"method": "PBE+U", "program": "our DFT code", "is_fitted_to_such_measurements": true, "notes": ["PBE binds trivalent Yb too weakly, by about 1 eV for each Yb atom beyond its usual error, in our tests against measurement. It also puts Yb's filled 4f levels too high, which narrows the gap of a compound of divalent Yb or closes it.", "The reference energies of O₂, F₂, Cl₂ and each metal with a U, and most values of U, were fitted to measured formation enthalpies, which may have included this crystal's."], "values": {"formation energy": -2.869}, "magnetic_order": "ferromagnetic", "vCPU_hours": 62, "longest_run": "Our DFT code, PBE+U relaxation (24 atoms, 128 k-points, spin-polarised, 7 steps): 23 min on 16 vCPUs (Intel Xeon)"}], "hybrid functionals": [{"method": "HSE06", "program": "our DFT code", "values": {"formation energy": -2.979}, "magnetic_order": "ferromagnetic, undecided", "vCPU_hours": 56, "longest_run": "Our DFT code, HSE06 relaxation (24 atoms, 32 k-points, spin-polarised, 7 steps): 46 min on 16 vCPUs (AMD EPYC)", "notes_on_the_results": {"notes": ["Its formation energy is from fcc Yb (space group Fm-3m), bcc V (space group Im-3m, ferromagnetic in the lowest state that our search found in HSE06, unlike the real metal; the moments lower it by about 35 meV per atom) and O₂ molecules."]}}, {"method": "HSE06+D3", "program": "our DFT code", "values": {"formation energy": -2.994}, "magnetic_order": "antiferromagnetic, undecided", "vCPU_hours": 81, "longest_run": "Our DFT code, HSE06+D3 relaxation (24 atoms, 32 k-points, spin-polarised, 6 steps): 50 min on 16 vCPUs (AMD EPYC)", "notes_on_the_results": {"notes": ["Its formation energy is from fcc Yb (space group Fm-3m), bcc V (space group Im-3m, ferromagnetic in the lowest state that our search found in HSE06+D3, unlike the real metal; the moments lower it by about 35 meV per atom) and O₂ molecules."]}}, {"method": "HSEsol", "program": "our DFT code", "values": {"formation energy": -3.044}, "magnetic_order": "ferromagnetic, undecided", "vCPU_hours": 85, "longest_run": "Our DFT code, HSEsol relaxation (24 atoms, 32 k-points, spin-polarised, 7 steps): 86 min on 16 vCPUs (Intel Xeon)", "notes_on_the_results": {"notes": ["Its formation energy is from fcc Yb (space group Fm-3m), bcc V (space group Im-3m, ferromagnetic in the lowest state that our search found in HSEsol, unlike the real metal) and O₂ molecules."]}}]}, "without_a_value": [{"methods": ["AM05 in VASP"], "why": "It ran, and gave no value of this that we count. Its report says: Elemental O couldn't be calculated in AM05, so there is no formation energy."}, {"methods": ["revTPSS in VASP"], "why": "It gave no result. It was stopped before it finished."}, {"methods": ["r²SCAN-L in VASP"], "why": "Our set-up doesn't run it."}, {"methods": ["OFR2 in VASP"], "why": "Our set-up doesn't run it."}]}